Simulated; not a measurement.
{"material": "amorphous SiO₂/largely crystalline HfO₂ with an oxide layer of 75% Sr and 25% Ca", "family": "dipole layers between amorphous silica and largely crystalline hafnia", "design": {"dopant": "Sr", "codopant": "Ca", "share": 25}, "added_cations_1e14_per_cm2": {"Ca": 1.81, "Sr": 5.44}, "method": "Learned potentials made this structure. NEP89 quenched the two films, and PET-MAD relaxed them, and then, with every mass set to 25 u, melted the middle of the stack at 5000 K, held it at 3200 K for 4.5 ps, cooled it to 1400 K in 9 ps and then to 100 K, and relaxed it. r²SCAN at 500 eV (PAW, Γ point, dipole correction) then relaxed it for up to 12 steps, towards 0.12 eV/Å. Atoms tagged 0 stayed where the potentials put them, and those tagged 2 moved as one body. The undoped stacks' and crystalline oxides' values were calculated beforehand in the DFT code, with the same PAW files. A threshold shift is the vacuum step of a blank, which is the same stack with a layer of HfO₂, less this stack's.", "check_against_measurements": "This method missed its check: for six elements, differences between mean shifts were 0.32 V off, where 0.25 was allowed and predicting no change gives 0.44. That supports a large change's direction, and not its size. The other quantities are unchecked. No measured shift was compared for Ca. Measured with Sr alone, in other stacks: the most negative of five caps of unknown dose (Kirsch et al., Applied Physics Letters, 2008), whose shifts were 0.25 to 0.6 V in size (Sivasubramani et al., VLSI Symposium 2007).", "limits": "There is no silicon channel, gate metal or fixed charge, and the layer was put at the interface by hand. The potentials have no explicit long-range electrostatics. PET-MAD's energies favour large dipoles more than r²SCAN's do, so it probably exaggerates differences between layers. The slab's free faces can set its gap. The melt's height is fixed by an assumed volume for each oxide, which the added thickness mostly repeats.", "note": "This is one small glass. Its step scatters from glass to glass by 0.6 to 1.2 V, depending on the layer, so only the mean of many is a prediction. A state's shares are as the DFT code divides it among the atoms, and another division would give other shares.", "zero_of_the_shifts": "The blank only adds HfO₂ to HfO₂, which should shift nothing, yet its vacuum step lies 0.26 ± 0.05 V from that of the stack with no layer, for an unknown cause. So the zero of these shifts is unsure by about that much, and those from the blank were mostly more negative than the measured ones.", "threshold_shift_of_all_cells_V": {"mean": -1.085, "standard_error": 0.088, "cells": 127, "mean_from_the_stack_with_no_layer": -0.816}, "r2SCAN": {"vacuum_step_hafnia_less_silica_eV": -0.961, "slab_gap_eV": 3.884, "highest_filled_state_shares": {"Si": 0.0, "O": 0.94, "Hf": 0.04, "Sr": 0.01, "Ca": 0.0}, "lowest_empty_state_shares": {"Si": 0.0, "O": 0.39, "Hf": 0.61, "Sr": 0.0, "Ca": 0.0}, "threshold_shift_V": -0.444, "largest_force_left_eV_per_angstrom": 0.238, "dopants": {"Ca": {"effective_coordination_number": 6.26, "oxygen_bond_angstrom": 2.376, "share_of_its_oxygens_on_Si": 0.33, "share_of_its_oxygens_on_Hf": 0.75}, "Sr": {"effective_coordination_number": 5.18, "oxygen_bond_angstrom": 2.516, "share_of_its_oxygens_on_Si": 0.41, "share_of_its_oxygens_on_Hf": 0.69}}, "Si_O_Si_bridges": 44, "oxygens_on_one_Si": 8, "O_O_bonds": 0}, "structure_from_the_learned_potentials": {"cell_angstrom": [10.5, 10.5, 29.0], "elements": "Si O Si O O Si Si O Si O O O O Si O Si O O O O Si O Si O O Si Si Si O O O O Si O O Si O O O Si O O O Si O Si O O O O O O O Si Si O O O O O O O Si Si Si O Si O O Si O O O Hf O O O Hf Hf O Hf O O O O O O O O O O Hf O O O Hf O O O Hf O O O O O Hf O O O Hf O Hf O Hf Hf O Hf O O O O O Hf Hf O Hf Hf O O O Hf O Hf Hf O O Hf O O O Hf O Hf Hf O Sr O Sr O Ca O Sr Sr Sr O Ca O O Sr O", "tags": "0000110001101111111110100001111010101101010011010100110011100000000011001221112122121221222111111121221122212212212212111222111122122112212221111111111111111111", "positions_angstrom": [[4.75, 7.036, 8.698], [2.42, 5.132, 5.953], [0.911, 1.338, 6.218], [9.968, 1.146, 5.448], [8.405, 0.21, 12.258], [7.445, 5.749, 9.356], [4.015, 5.354, 6.33], [6.361, 6.863, 8.908], [9.177, 10.267, 5.882], [10.058, 8.317, 9.389], [5.436, 0.839, 12.235], [8.077, 5.046, 8.051], [0.867, 3.03, 12.29], [4.304, 0.688, 11.163], [6.825, 4.685, 10.391], [8.997, 8.059, 10.518], [2.563, 4.083, 10.534], [4.676, 5.801, 13.583], [4.558, 0.912, 9.561], [2.08, 8.672, 9.678], [1.441, 4.638, 9.486], [4.184, 5.686, 7.939], [3.06, 8.257, 10.899], [8.884, 2.545, 8.163], [4.571, 6.675, 5.542], [6.017, 2.934, 6.305], [1.333, 4.062, 6.546], [8.146, 0.234, 10.635], [2.506, 7.726, 12.282], [7.519, 5.951, 12.687], [3.819, 9.623, 11.37], [9.097, 10.41, 7.522], [10.196, 4.141, 11.901], [2.568, 8.235, 5.561], [2.92, 1.538, 11.525], [8.727, 3.839, 7.19], [7.779, 9.14, 10.363], [7.059, 1.111, 9.823], [7.56, 3.459, 6.101], [4.791, 4.201, 13.55], [10.188, 4.301, 6.553], [6.05, 3.675, 12.602], [1.618, 2.688, 5.712], [0.97, 7.788, 8.914], [1.398, 6.238, 9.163], [9.275, 9.483, 13.036], [4.386, 8.223, 7.638], [8.651, 3.6, 11.979], [6.209, 0.022, 7.557], [9.57, 0.71, 9.955], [0.701, 8.116, 7.379], [10.209, 9.089, 5.361], [0.03, 4.37, 10.275], [2.424, 3.06, 11.807], [6.171, 10.5, 5.927], [0.667, 1.459, 7.817], [8.52, 6.558, 10.254], [3.322, 3.662, 13.007], [4.201, 7.288, 10.205], [5.818, 1.536, 5.466], [7.659, 10.104, 5.351], [1.819, 3.884, 8.068], [4.148, 8.184, 6.016], [5.887, 1.155, 8.667], [1.2, 8.951, 6.075], [4.926, 4.071, 5.913], [9.696, 1.158, 8.407], [5.078, 9.391, 5.426], [9.767, 8.396, 11.892], [7.286, 4.528, 11.963], [1.77, 10.483, 6.087], [5.759, 2.565, 7.876], [6.271, 7.827, 19.942], [4.214, 2.529, 23.224], [0.213, 9.532, 21.636], [4.358, 4.012, 18.826], [6.523, 2.345, 17.77], [5.241, 9.738, 19.536], [6.879, 7.779, 22.122], [1.059, 9.197, 17.669], [4.216, 6.028, 23.223], [3.07, 0.78, 23.646], [9.364, 1.969, 18.209], [5.512, 7.777, 23.594], [8.943, 9.682, 18.395], [0.215, 6.031, 21.636], [5.464, 9.531, 21.638], [5.754, 7.958, 15.09], [0.26, 4.279, 23.591], [7.989, 2.529, 21.833], [7.992, 6.029, 21.831], [8.979, 6.465, 14.315], [6.505, 6.17, 17.919], [1.602, 2.912, 17.84], [3.553, 6.461, 18.939], [5.364, 5.872, 19.509], [9.55, 4.354, 19.356], [1.033, 0.719, 19.826], [8.32, 4.279, 23.644], [0.07, 6.011, 19.607], [5.461, 2.53, 21.637], [3.072, 7.78, 23.645], [8.021, 5.107, 15.308], [1.349, 7.808, 19.99], [0.21, 2.528, 21.633], [9.465, 2.528, 23.22], [3.069, 4.28, 23.649], [8.468, 7.48, 16.522], [5.511, 4.278, 23.593], [9.468, 9.528, 23.224], [6.718, 0.702, 19.951], [9.464, 6.028, 23.221], [0.263, 0.78, 23.593], [7.824, 0.778, 17.745], [1.628, 4.279, 22.12], [2.742, 9.53, 21.834], [2.62, 4.66, 18.057], [5.464, 6.028, 21.636], [4.328, 0.334, 15.396], [9.232, 7.484, 19.497], [1.556, 4.381, 19.999], [8.322, 0.781, 23.648], [4.216, 9.529, 23.223], [6.878, 0.779, 22.122], [6.368, 9.546, 17.792], [0.134, 9.367, 19.458], [7.724, 7.893, 18.195], [2.991, 8.408, 15.765], [2.739, 2.53, 21.835], [2.742, 6.028, 21.834], [5.546, 2.507, 19.472], [5.512, 0.781, 23.595], [1.628, 0.778, 22.119], [2.427, 7.604, 17.529], [1.044, 6.067, 17.891], [7.99, 9.53, 21.84], [1.63, 7.779, 22.12], [4.199, 0.968, 19.331], [8.321, 7.776, 23.648], [0.262, 7.78, 23.592], [6.878, 4.279, 22.12], [6.596, 4.256, 20.038], [4.847, 9.183, 16.211], [0.279, 2.688, 19.384], [8.032, 0.519, 15.888], [6.377, 1.557, 14.301], [8.294, 8.519, 13.912], [5.93, 7.777, 12.738], [0.18, 7.16, 15.006], [5.674, 5.751, 15.719], [5.111, 3.597, 14.996], [2.603, 0.735, 17.544], [8.132, 4.196, 17.451], [2.387, 9.852, 13.656], [10.33, 5.366, 12.943], [9.79, 9.148, 15.902], [0.009, 10.06, 13.875], [3.15, 5.75, 16.478], [2.091, 6.104, 14.069], [3.883, 9.01, 18.16]]}, "structure_after_r2SCAN": {"cell_angstrom": [10.5, 10.5, 29.0], "elements": "Si O Si O O Si Si O Si O O O O Si O Si O O O O Si O Si O O Si Si Si O O O O Si O O Si O O O Si O O O Si O Si O O O O O O O Si Si O O O O O O O Si Si Si O Si O O Si O O O Hf O O O Hf Hf O Hf O O O O O O O O O O Hf O O O Hf O O O Hf O O O O O Hf O O O Hf O Hf O Hf Hf O Hf O O O O O Hf Hf O Hf Hf O O O Hf O Hf Hf O O Hf O O O Hf O Hf Hf O Sr O Sr O Ca O Sr Sr Sr O Ca O O Sr O", "tags": "0000110001101111111110100001111010101101010011010100110011100000000011001221112122121221222111111121221122212212212212111222111122122112212221111111111111111111", "positions_angstrom": [[4.75, 7.036, 8.698], [2.42, 5.132, 5.953], [0.911, 1.338, 6.218], [9.968, 1.146, 5.448], [8.274, 0.219, 12.221], [7.443, 5.75, 9.359], [4.015, 5.354, 6.33], [6.361, 6.863, 8.908], [9.177, 10.267, 5.882], [10.059, 8.272, 9.406], [5.345, 0.815, 12.172], [8.077, 5.046, 8.051], [0.8, 3.051, 12.255], [4.211, 0.661, 11.111], [6.781, 4.69, 10.366], [8.982, 8.077, 10.523], [2.534, 4.104, 10.558], [4.511, 5.834, 13.286], [4.536, 0.867, 9.52], [2.107, 8.742, 9.523], [1.438, 4.647, 9.477], [4.184, 5.686, 7.939], [2.984, 8.271, 10.794], [8.884, 2.545, 8.163], [4.571, 6.675, 5.542], [6.017, 2.934, 6.305], [1.333, 4.062, 6.546], [8.114, 0.247, 10.605], [2.218, 7.713, 12.044], [7.346, 5.871, 12.754], [3.735, 9.597, 11.35], [9.097, 10.41, 7.522], [10.122, 4.145, 11.839], [2.568, 8.235, 5.561], [2.808, 1.511, 11.424], [8.727, 3.839, 7.19], [7.763, 9.148, 10.308], [7.048, 1.144, 9.81], [7.56, 3.459, 6.101], [4.71, 4.257, 13.448], [10.188, 4.301, 6.553], [5.925, 3.62, 12.516], [1.618, 2.688, 5.712], [0.97, 7.788, 8.914], [1.43, 6.251, 9.174], [9.049, 9.485, 13.026], [4.386, 8.223, 7.638], [8.587, 3.604, 11.912], [6.209, 0.022, 7.557], [9.559, 0.706, 9.956], [0.701, 8.116, 7.379], [10.209, 9.089, 5.361], [0.001, 4.393, 10.231], [2.366, 3.033, 11.785], [6.171, 10.5, 5.927], [0.667, 1.459, 7.817], [8.468, 6.572, 10.32], [3.276, 3.533, 13.026], [4.182, 7.308, 10.191], [5.818, 1.536, 5.466], [7.659, 10.104, 5.351], [1.819, 3.884, 8.068], [4.148, 8.184, 6.016], [5.887, 1.155, 8.667], [1.2, 8.951, 6.075], [4.926, 4.071, 5.913], [9.696, 1.158, 8.407], [5.078, 9.391, 5.426], [9.748, 8.512, 11.88], [7.185, 4.473, 11.944], [1.77, 10.483, 6.087], [5.759, 2.565, 7.876], [5.344, 7.547, 19.651], [3.222, 2.251, 22.946], [-0.778, 9.254, 21.358], [3.38, 3.735, 18.57], [5.51, 2.005, 17.483], [4.243, 9.432, 19.242], [5.888, 7.501, 21.843], [0.191, 8.95, 17.411], [3.225, 5.749, 22.945], [2.079, 0.501, 23.368], [8.379, 1.71, 18.073], [4.521, 7.499, 23.316], [8.06, 9.425, 18.204], [-0.776, 5.753, 21.358], [4.472, 9.253, 21.36], [5.213, 8.16, 14.71], [-0.731, 4.0, 23.313], [6.998, 2.251, 21.554], [7.0, 5.751, 21.553], [8.878, 6.32, 14.304], [5.672, 5.936, 17.613], [0.649, 2.646, 17.584], [2.66, 6.206, 18.492], [4.421, 5.609, 19.164], [8.621, 4.097, 19.052], [0.116, 0.449, 19.573], [7.328, 4.001, 23.366], [-0.833, 5.731, 19.331], [4.47, 2.252, 21.359], [2.08, 7.502, 23.367], [8.068, 4.896, 15.242], [0.404, 7.516, 19.775], [-0.781, 2.25, 21.355], [8.474, 2.25, 22.942], [2.078, 4.002, 23.37], [7.59, 7.352, 16.212], [4.52, 4.0, 23.315], [8.476, 9.25, 22.946], [5.742, 0.417, 19.678], [8.473, 5.75, 22.943], [-0.728, 0.502, 23.315], [6.881, 0.511, 17.653], [0.637, 4.001, 21.842], [1.75, 9.252, 21.556], [1.677, 4.422, 17.728], [4.472, 5.75, 21.358], [3.481, 0.244, 15.223], [8.32, 7.2, 19.237], [0.61, 4.122, 19.735], [7.33, 0.503, 23.37], [3.224, 9.251, 22.944], [5.887, 0.501, 21.844], [5.483, 9.275, 17.567], [-0.725, 9.078, 19.215], [6.851, 7.643, 17.973], [2.4, 8.122, 15.274], [1.747, 2.252, 21.557], [1.751, 5.75, 21.556], [4.542, 2.24, 19.201], [4.52, 0.503, 23.317], [0.637, 0.5, 21.841], [1.425, 7.297, 16.879], [0.131, 5.815, 17.625], [6.999, 9.251, 21.562], [0.639, 7.501, 21.842], [3.231, 0.672, 19.079], [7.33, 7.498, 23.369], [-0.729, 7.502, 23.314], [5.886, 4.001, 21.842], [5.631, 3.972, 19.735], [4.06, 9.051, 15.935], [-0.636, 2.443, 19.137], [7.222, 0.297, 15.789], [5.658, 1.47, 14.411], [8.06, 8.405, 13.733], [5.823, 7.876, 12.469], [-0.048, 7.117, 15.224], [5.837, 6.042, 15.29], [5.126, 3.853, 14.943], [1.641, 0.48, 17.296], [7.16, 3.832, 17.207], [1.901, 9.808, 13.417], [10.22, 5.392, 12.866], [8.922, 9.175, 15.86], [-0.38, 10.08, 14.046], [2.14, 5.387, 16.084], [1.977, 6.068, 13.803], [2.965, 8.77, 17.77]]}, "run_times": ["melt and quench of 2 cells with the learned potential PET-MAD, 64 runs (160 atoms): 2,532 to 5,174 s each on 4 vCPUs (AMD EPYC, Intel Xeon).", "r²SCAN relaxation, 127 runs (160 atoms): 103 to 1,049 s each on 16 vCPUs (AMD EPYC, Intel Xeon).", "HSE06 single point, 4 runs (160 atoms): 415 to 643 s each on 16 vCPUs (AMD EPYC)."]}